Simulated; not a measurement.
{"formula": "C24H20BRb", "space_group": "I-42m", "property": "effective masses", "method": {"name": "r²SCAN+rVV10 without spin–orbit coupling or phonons, as the bare bands' conductivity masses, averaged over each edge's carriers at 300 K", "program": "The DFT code and BoltzTraP2 26.3.1"}, "notes": ["A carrier's mass is the harmonic mean over directions.", "The distance to the next band is the least at one k-point, among the states within 0.1 eV of the edge.", "Coordinates of k are in the reciprocal axes of the conventional cell.", "The remaining notes are on the crystal's structure and ground state.", "The gap in r²SCAN+rVV10 is typically 20 to 30% too narrow, by our tests."], "caution": "Some of these results are doubtful; see the notes after them.", "structure": {"cell": {"a": 11.008, "c": 7.984}, "sites": [["Rb", "2a", 0, 0, 0], ["B", "2b", 0, 0, 0.5], ["C", "8i", 0.0824, 0.0824, 0.3729], ["C", "8i", 0.2096, 0.2096, 0.1164], ["C", "16j", 0.0395, 0.1926, 0.3065], ["C", "16j", 0.1014, 0.2554, 0.1812], ["H", "8i", 0.2571, 0.2571, 0.0168], ["H", "16j", 0.0459, 0.2292, 0.6482], ["H", "16j", 0.0644, 0.3398, 0.1328]], "relaxed_in": "r²SCAN+rVV10", "starting_structure": "a measured one from the Crystallography Open Database"}, "values": {"electron_mass_mₑ": 3.1, "electron_masses_by_direction_mₑ": {"in the ab plane": 3.6, "along c": 2.4}, "electron_density_of_states_mass_mₑ": 3.7, "effective_density_of_conduction_states_at_300_K_per_cm3": 1.8e+20, "conduction_bottom_at": "near k = (0, 0, 0.35)", "distance_to_the_next_conduction_band_eV": 0.09, "hole_mass_mₑ": 15, "hole_masses_by_direction_mₑ": {"in the ab plane": 17, "along c": 12}, "hole_density_of_states_mass_mₑ": 20, "effective_density_of_valence_states_at_300_K_per_cm3": 2.3e+21, "valence_top_at": "zone-boundary point k = (0.5, 0, 0.5)", "distance_to_the_next_valence_band_eV": 0.0}, "ground_state": {"method": "r²SCAN+rVV10", "program": "dft", "energy_above_hull_meV_per_atom": 133, "magnetic_order": "none"}, "notes_on_the_results": {"notes": ["HSE06 puts the valence top near k = (0.67, 0.33, 0.33), so the holes' masses may differ from these."], "on_the_method": {"known_error": "We have no test on bands as narrow as its electrons' and holes', whose masses depend strongly on the functional, and whose real carriers often hop as small polarons."}}, "run_times": {"this_property": ["r²SCAN+rVV10 single point with band energies, 5 runs (46 atoms, 3×3×3 k-mesh): from 12 s (bands at 19 k-points) to 50 s (bands at 320 k-points) on 16 vCPUs (AMD EPYC), summing to 2.7 min.", "r²SCAN+rVV10 single point with band energies (46 atoms, 3×3×3 k-mesh, bands at 1 k-point): 15 s on 4 vCPUs (AMD EPYC).", "BoltzTraP2, band interpolation and Boltzmann transport (46 atoms, 8 bands, 140 irreducible k-points): 4 s on 4 vCPUs (Intel Xeon).", "Together these used 45 vCPU-minutes."]}}